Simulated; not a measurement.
{"formula": "ZrMn2", "space_group": "P6_3/mmc", "property": "phonon-limited electrical resistivity", "method": {"name": "An attempt at harmonic phonons and their coupling to the electrons by linear response in r²SCAN, without spin–orbit coupling", "program": "dft", "known_error": "In our tests, several metals that have been made had an imaginary phonon in PBEsol, and of the 48 that didn't, three had one in r²SCAN."}, "notes": ["The run wasn't on the structure given, but on the one to which it relaxes again in r²SCAN without moments.", "The remaining notes are on the crystal's structure and ground state.", "A non-collinear magnetic order, of which none was calculated, may be lower.", "r²SCAN can give a metal moments that are too large, or that the real one lacks, and can choose the wrong order.", "r²SCAN's large moments on Mn made several metals' volumes over 5% too large in our tests."], "caution": "The crystal's structure or ground state is in some doubt; see the notes after the results.", "values": {"resistivity_300K_microohm_cm": null}, "structure": {"cell": {"a": 5.241, "c": 8.384}, "sites": [["Zr", "4f", "1/3", "2/3", 0.069], ["Mn", "2a", 0, 0, 0], ["Mn", "6h", 0.8294, 0.6588, 0.25]], "relaxed_in": "r²SCAN", "starting_structure": "a calculated one from the Materials Project"}, "ground_state": {"method": "r²SCAN", "program": "dft", "energy_above_hull_meV_per_atom": 0, "magnetic_order": "antiferromagnetic"}, "notes_on_the_results": {"notes": ["No value is given. The ground state has moments, which a run in PBEsol didn't keep, and this calculation is of the crystal without them.", "In r²SCAN it has an imaginary harmonic phonon, of 7.7i meV at q = (0.33, 0.33, 0) in the reciprocal axes of the cell that is given. The crystal may distort, or be held by its atoms' own motion, or the functional may be wrong. Over the two modes of that frequency, Mn has 100% of the atoms' mean square displacement. That displacement is 100% in the plane of a and b. Of the mean square motion between Mn and its nearest neighbours (Mn), 43% is along the bonds and the rest across them. The run stops at the first phonon past about 2.5i meV, so any that it hadn't reached may be more strongly imaginary.", "The remaining notes are on the crystal's structure and ground state.", "In its magnetic order, a distortion strains the crystal by up to 1.3% and shifts atoms by up to 0.08 Å, which is averaged out in the structure that is given."]}, "run_times": {"this_property": ["r²SCAN single point, 2 runs (12 atoms): 9 s (75 k-points) and 20 s (600 k-points) on 4 vCPUs (AMD EPYC).", "r²SCAN relaxation, 2 runs (12 atoms): 9 s (320 k-points, 4 steps) and 12 s (245 k-points, 6 steps) on 16 vCPUs (AMD EPYC).", "r²SCAN DFPT electron–phonon coupling with its ground state, Boltzmann resistivity and Eliashberg equations, stopped early after an imaginary phonon (12 atoms, 144 k-points, 18-point q-mesh): 20 min on 60 vCPUs (AMD EPYC).", "Together these used 20 vCPU-hours."]}}